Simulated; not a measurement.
{"formula": "Ba2CaUO6", "space_group": "P2_1/c", "property": "infrared spectrum", "method": {"name": "r²SCAN, from the harmonic vibrations at Γ and the Born charges", "program": "dft", "known_error": "In our tests of r²SCAN on 200 measured infrared and Raman lines of 41 crystals, half of the frequencies were within 1.6% and nine in ten within 7%, soft ones worst, but no intensity was compared with a measurement."}, "notes": ["By symmetry, the optical modes are 12Ag + 12Bg, seen in Raman spectra alone; and 17Au + 16Bu, seen in infrared spectra alone.", "Only a few kinds of bond are examined in naming a mode's motion, so it may also stretch others.", "The lines are at their harmonic, transverse frequencies. Stability away from Γ wasn't calculated. Intensities are areas, averaged over directions and for a mole of the formula as it's written. A relative one has the largest as 100, and is null where symmetry forbids the line. Brackets give the direction of the field that is absorbed. Only the main shares of the kinetic energy are given.", "In our test on UO₂F₂, two programs' U–O stretches differed by 5 to 7%.", "The values leave out spin–orbit coupling.", "The remaining notes are on the crystal's structure and ground state.", "Where empty 5f levels set the gap, that in r²SCAN can be far narrower than a hybrid functional's, and we haven't tested it against measurement.", "With spin–orbit coupling a gap in r²SCAN is usually too narrow, so it needn't be nearer the real one than the gap without."], "caution": "Some of these results are doubtful; see the notes after them.", "values": {"infrared_active_lines": 33, "strongest_line_cm-1": 517, "its_intensity_km_per_mol": 1441, "total_intensity_km_per_mol": 7923, "highest_polar_longitudinal_frequency_cm-1": 659, "lines": [{"frequency_cm-1": 45, "symmetry": "Ag", "relative_intensity": null, "raman_active": true, "kinetic_energy": "Ba 57%, O 43%"}, {"frequency_cm-1": 67, "symmetry": "Au (∥ b)", "relative_intensity": 0, "raman_active": false, "kinetic_energy": "Ba 67%, U 23%"}, {"frequency_cm-1": 75, "symmetry": "Bu (⊥ b)", "relative_intensity": 0, "raman_active": false, "kinetic_energy": "Ba 70%, U 25%"}, {"frequency_cm-1": 77, "symmetry": "Bg", "relative_intensity": null, "raman_active": true, "kinetic_energy": "O 85%", "motion": "turns UO₆ groups"}, {"frequency_cm-1": 79, "symmetry": "Bg", "relative_intensity": null, "raman_active": true, "kinetic_energy": "O 68%, Ba 32%", "motion": "turns UO₆ groups"}, {"frequency_cm-1": 85, "symmetry": "Au (∥ b)", "relative_intensity": 0, "raman_active": false, "kinetic_energy": "Ba 80%, U 16%"}, {"frequency_cm-1": 87, "symmetry": "Ag", "relative_intensity": null, "raman_active": true, "kinetic_energy": "Ba 75%, O 25%"}, {"frequency_cm-1": 87, "symmetry": "Bg", "relative_intensity": null, "raman_active": true, "kinetic_energy": "Ba 90%"}, {"frequency_cm-1": 95, "symmetry": "Bu (⊥ b)", "relative_intensity": 2, "raman_active": false, "kinetic_energy": "U 42%, Ba 28%, O 24%", "motion": "shifts UO₆ groups"}, {"frequency_cm-1": 96, "symmetry": "Ag", "relative_intensity": null, "raman_active": true, "kinetic_energy": "Ba 97%"}, {"frequency_cm-1": 100, "symmetry": "Au (∥ b)", "relative_intensity": 17, "raman_active": false, "kinetic_energy": "Ba 51%, U 29%, O 18%"}, {"frequency_cm-1": 102, "symmetry": "Bg", "relative_intensity": null, "raman_active": true, "kinetic_energy": "Ba 60%, O 40%"}, {"frequency_cm-1": 108, "symmetry": "Bu (⊥ b)", "relative_intensity": 15, "raman_active": false, "kinetic_energy": "Ba 52%, U 31%"}, {"frequency_cm-1": 110, "symmetry": "Bg", "relative_intensity": null, "raman_active": true, "kinetic_energy": "Ba 90%"}, {"frequency_cm-1": 111, "symmetry": "Au (∥ b)", "relative_intensity": 0, "raman_active": false, "kinetic_energy": "U 40%, Ba 35%, O 15%"}, {"frequency_cm-1": 119, "symmetry": "Bu (⊥ b)", "relative_intensity": 16, "raman_active": false, "kinetic_energy": "Ba 56%, U 27%"}, {"frequency_cm-1": 122, "symmetry": "Au (∥ b)", "relative_intensity": 0, "raman_active": false, "kinetic_energy": "U 70%", "motion": "shifts UO₆ groups"}, {"frequency_cm-1": 124, "symmetry": "Ag", "relative_intensity": null, "raman_active": true, "kinetic_energy": "Ba 63%, O 37%"}, {"frequency_cm-1": 162, "symmetry": "Ag", "relative_intensity": null, "raman_active": true, "kinetic_energy": "O 96%", "motion": "turns UO₆ groups"}, {"frequency_cm-1": 197, "symmetry": "Bu (⊥ b)", "relative_intensity": 0, "raman_active": false, "kinetic_energy": "O 71%, Ca 28%", "motion": "bends UO₆ groups"}, {"frequency_cm-1": 197, "symmetry": "Ag", "relative_intensity": null, "raman_active": true, "kinetic_energy": "O 97%", "motion": "turns UO₆ groups"}, {"frequency_cm-1": 203, "symmetry": "Au (∥ b)", "relative_intensity": 0, "raman_active": false, "kinetic_energy": "O 79%, Ca 20%", "motion": "bends UO₆ groups"}, {"frequency_cm-1": 215, "symmetry": "Au (∥ b)", "relative_intensity": 3, "raman_active": false, "kinetic_energy": "O 49%, Ca 47%"}, {"frequency_cm-1": 216, "symmetry": "Au (∥ b)", "relative_intensity": 2, "raman_active": false, "kinetic_energy": "O 90%", "motion": "bends UO₆ groups"}, {"frequency_cm-1": 216, "symmetry": "Bg", "relative_intensity": null, "raman_active": true, "kinetic_energy": "O 91%", "motion": "turns UO₆ groups"}, {"frequency_cm-1": 236, "symmetry": "Bu (⊥ b)", "relative_intensity": 10, "raman_active": false, "kinetic_energy": "O 83%", "motion": "bends UO₆ groups"}, {"frequency_cm-1": 238, "symmetry": "Au (∥ b)", "relative_intensity": 2, "raman_active": false, "kinetic_energy": "Ca 57%, O 33%"}, {"frequency_cm-1": 239, "symmetry": "Bu (⊥ b)", "relative_intensity": 28, "raman_active": false, "kinetic_energy": "Ca 48%, O 43%"}, {"frequency_cm-1": 244, "symmetry": "Bu (⊥ b)", "relative_intensity": 4, "raman_active": false, "kinetic_energy": "O 49%, Ca 34%, U 17%", "motion": "bends UO₆ groups"}, {"frequency_cm-1": 248, "symmetry": "Bu (⊥ b)", "relative_intensity": 10, "raman_active": false, "kinetic_energy": "Ca 59%, O 29%"}, {"frequency_cm-1": 250, "symmetry": "Au (∥ b)", "relative_intensity": 3, "raman_active": false, "kinetic_energy": "Ca 55%, O 32%"}, {"frequency_cm-1": 258, "symmetry": "Au (∥ b)", "relative_intensity": 39, "raman_active": false, "kinetic_energy": "O 72%, U 16%", "motion": "bends UO₆ groups"}, {"frequency_cm-1": 268, "symmetry": "Ag", "relative_intensity": null, "raman_active": true, "kinetic_energy": "O 99%", "motion": "bends UO₆ groups"}, {"frequency_cm-1": 275, "symmetry": "Au (∥ b)", "relative_intensity": 2, "raman_active": false, "kinetic_energy": "O 58%, Ca 36%", "motion": "bends UO₆ groups"}, {"frequency_cm-1": 283, "symmetry": "Bu (⊥ b)", "relative_intensity": 4, "raman_active": false, "kinetic_energy": "Ca 52%, O 37%"}, {"frequency_cm-1": 287, "symmetry": "Bu (⊥ b)", "relative_intensity": 10, "raman_active": false, "kinetic_energy": "O 91%", "motion": "bends UO₆ groups"}, {"frequency_cm-1": 292, "symmetry": "Bu (⊥ b)", "relative_intensity": 15, "raman_active": false, "kinetic_energy": "O 61%, Ca 22%", "motion": "bends UO₆ groups"}, {"frequency_cm-1": 295, "symmetry": "Bg", "relative_intensity": null, "raman_active": true, "kinetic_energy": "O 99%", "motion": "bends UO₆ groups"}, {"frequency_cm-1": 298, "symmetry": "Bu (⊥ b)", "relative_intensity": 39, "raman_active": false, "kinetic_energy": "O 75%", "motion": "bends UO₆ groups"}, {"frequency_cm-1": 313, "symmetry": "Au (∥ b)", "relative_intensity": 0, "raman_active": false, "kinetic_energy": "O 67%, Ca 21%", "motion": "bends UO₆ groups"}, {"frequency_cm-1": 315, "symmetry": "Bg", "relative_intensity": null, "raman_active": true, "kinetic_energy": "O 99%", "motion": "bends UO₆ groups"}, {"frequency_cm-1": 326, "symmetry": "Ag", "relative_intensity": null, "raman_active": true, "kinetic_energy": "O 99%", "motion": "bends UO₆ groups"}, {"frequency_cm-1": 337, "symmetry": "Ag", "relative_intensity": null, "raman_active": true, "kinetic_energy": "O 100%", "motion": "bends UO₆ groups"}, {"frequency_cm-1": 349, "symmetry": "Au (∥ b)", "relative_intensity": 0, "raman_active": false, "kinetic_energy": "O 76%, Ca 20%", "motion": "bends UO₆ groups"}, {"frequency_cm-1": 378, "symmetry": "Bg", "relative_intensity": null, "raman_active": true, "kinetic_energy": "O 100%", "motion": "bends UO₆ groups"}, {"frequency_cm-1": 421, "symmetry": "Ag", "relative_intensity": null, "raman_active": true, "kinetic_energy": "O 100%", "motion": "stretches U–O antisymmetrically"}, {"frequency_cm-1": 425, "symmetry": "Ag", "relative_intensity": null, "raman_active": true, "kinetic_energy": "O 100%", "motion": "stretches U–O antisymmetrically"}, {"frequency_cm-1": 429, "symmetry": "Bg", "relative_intensity": null, "raman_active": true, "kinetic_energy": "O 100%", "motion": "stretches U–O antisymmetrically"}, {"frequency_cm-1": 516, "symmetry": "Bu (⊥ b)", "relative_intensity": 64, "raman_active": false, "kinetic_energy": "O 91%", "motion": "stretches U–O antisymmetrically"}, {"frequency_cm-1": 517, "symmetry": "Au (∥ b)", "relative_intensity": 100, "raman_active": false, "kinetic_energy": "O 91%", "motion": "stretches U–O antisymmetrically"}, {"frequency_cm-1": 519, "symmetry": "Bu (⊥ b)", "relative_intensity": 61, "raman_active": false, "kinetic_energy": "O 91%", "motion": "stretches U–O antisymmetrically"}, {"frequency_cm-1": 528, "symmetry": "Au (∥ b)", "relative_intensity": 9, "raman_active": false, "kinetic_energy": "O 91%", "motion": "stretches U–O antisymmetrically"}, {"frequency_cm-1": 528, "symmetry": "Bu (⊥ b)", "relative_intensity": 90, "raman_active": false, "kinetic_energy": "O 92%", "motion": "stretches U–O antisymmetrically"}, {"frequency_cm-1": 555, "symmetry": "Au (∥ b)", "relative_intensity": 0, "raman_active": false, "kinetic_energy": "O 89%", "motion": "stretches U–O antisymmetrically"}, {"frequency_cm-1": 584, "symmetry": "Bg", "relative_intensity": null, "raman_active": true, "kinetic_energy": "O 99%", "motion": "stretches U–O antisymmetrically"}, {"frequency_cm-1": 722, "symmetry": "Bg", "relative_intensity": null, "raman_active": true, "kinetic_energy": "O 100%", "motion": "stretches U–O symmetrically"}, {"frequency_cm-1": 731, "symmetry": "Ag", "relative_intensity": null, "raman_active": true, "kinetic_energy": "O 100%", "motion": "stretches U–O symmetrically"}]}, "structure": {"cell": {"a": 6.17, "b": 6.131, "c": 10.623, "beta": 125.37}, "sites": [["Ba", "4e", 0.2552, 0.0179, 0.7496], ["Ca", "2a", 0, 0, 0], ["U", "2d", 0.5, 0, 0.5], ["O", "4e", 0.1937, 0.012, 0.2649], ["O", "4e", 0.2792, 0.7141, 0.0367], ["O", "4e", 0.3271, 0.2402, 0.0396]], "relaxed_in": "r²SCAN", "starting_structure": "a calculated one from the Materials Project"}, "ground_state": {"method": "r²SCAN", "program": "dft", "energy_above_hull_meV_per_atom": 0, "magnetic_order": "none"}, "notes_on_the_results": {"notes": ["The second strongest line, at 528 cm⁻¹, is 90% as strong as the strongest, so a small error could make them change places.", "The Born charges, as means over directions and each element's atoms, are 2.69 for Ba, 2.97 for Ca, 5.21 for U and −2.26 for O. A line's dipole needn't follow from the mean Born charges, since their principal values run from −3.65 to −1.46 for O."]}, "run_times": {"this_property": ["r²SCAN DFPT Γ-point phonons, permittivity and Born charges with their ground state (20 atoms, 54 k-points, 96-point k-mesh for the field's response in a reduced basis): 15 min on 16 vCPUs (AMD EPYC)."]}}